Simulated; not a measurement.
{"formula": "KLiGa2Br8", "space_group": "R-3", "property": "effective masses", "method": {"name": "r²SCAN+rVV10 without spin–orbit coupling or phonons, as the bare bands' conductivity masses, averaged over each edge's carriers at 300 K", "program": "The DFT code and BoltzTraP2 26.3.1", "known_error": "We have no test on bands as narrow as its holes', whose masses depend strongly on the functional, and whose real carriers often hop as small polarons, while in our tests the electrons' masses of 12 semiconductors were 8% off HSE06's."}, "notes": ["A carrier's mass is the harmonic mean over directions.", "The distance to the next band is the least at one k-point, among the states within 0.1 eV of the edge.", "Spin–orbit coupling splits a degenerate valence top, and can make the holes' density-of-states mass lighter.", "The remaining notes are on the crystal's structure and ground state.", "The gap of a halide in r²SCAN+rVV10 is typically 25 to 35% too narrow, by our tests."], "structure": {"cell": {"a": 6.595, "c": 28.147}, "sites": [["K", "3a", 0, 0, 0], ["Li", "3b", 0, 0, 0.5], ["Ga", "6c", 0, 0, 0.2488], ["Br", "6c", 0, 0, 0.3316], ["Br", "18f", -0.0006, 0.323, 0.8907]], "relaxed_in": "r²SCAN+rVV10", "starting_structure": "a calculated one from the Alexandria database"}, "values": {"electron_mass_mₑ": 0.51, "electron_masses_by_direction_mₑ": {"in the ab plane": 0.46, "along c": 0.68}, "electron_density_of_states_mass_mₑ": 0.5, "effective_density_of_conduction_states_at_300_K_per_cm3": 8.7e+18, "conduction_bottom_at": "Γ", "distance_to_the_next_conduction_band_eV": 0.39, "hole_mass_mₑ": 5.6, "hole_masses_by_direction_mₑ": {"in the ab plane": 5.1, "along c": 6.8}, "hole_density_of_states_mass_mₑ": 15, "effective_density_of_valence_states_at_300_K_per_cm3": 1.4e+21, "valence_top_at": "Γ", "distance_to_the_next_valence_band_eV": 0.0}, "ground_state": {"method": "r²SCAN+rVV10", "program": "dft", "energy_above_hull_meV_per_atom": 12, "magnetic_order": "none"}, "notes_on_the_results": {"notes": ["Two bands meet at the valence top, to within 5 meV."]}, "run_times": {"this_property": ["r²SCAN+rVV10 single point with band energies, 6 runs (12 atoms, 32 k-points): from 8 s (bands at 35 k-points) to 60 s (bands at 320 k-points) on 16 vCPUs (Intel Xeon), summing to 2.4 min.", "r²SCAN+rVV10 single point with band energies (12 atoms, 32 k-points, bands at 1 k-point): 12 s on 4 vCPUs (Intel Xeon).", "BoltzTraP2, band interpolation and Boltzmann transport (12 atoms, 9 bands, 598 irreducible k-points): 26 s on 4 vCPUs (Intel Xeon).", "Together these used 41 vCPU-minutes."]}}